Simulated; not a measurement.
{"formula": "Yb4Rh7As6", "space_group": "Im-3m", "property": "relaxed structure and formation energy", "method": {"name": "r²SCAN", "program": "our DFT code", "known_error": "On compounds other than oxides and halides in our tests, it missed measured formation enthalpies by 0.06 eV per atom and volumes by 1.6% on average. Its competing phases and elements may have used any of our builds. Put on one zero, their energies agreed within 0.13 meV per atom in nine of ten, but about one magnetic run in fifty ended in another state."}, "notes": ["A learned potential took the relaxation's first steps, and DFT finished it. No distortion of lower symmetry was looked for, except any that an order of spins or orbitals brings, so the crystal may be unstable against one.", "The hull is built from a list of measured and predicted phases of these elements, in the same method. Most of those were relaxed by a learned potential and then loosely by DFT, which in a few left the potential's cell as it was.", "In our tests the cohesive energies of 22 transition metals missed by 0.4 eV per atom on average, and a compound carries its elements' errors in proportion.", "The states at the Fermi level are averaged over about 0.1 eV.", "A label such as Rh1 counts that element's sites, in the structure's order.", "The formation energy is relative to fcc Yb, fcc Rh and black As (not its usual form).", "Our list of phases has no other structure of this formula, so none was compared.", "r²SCAN binds trivalent Yb too weakly, by about 0.6 eV for each Yb atom beyond its usual error, and divalent YbCl₂ by 0.4, in our tests against measurement. It also puts Yb's filled 4f levels too high, which narrows the gap of a compound of divalent Yb or closes it.", "r²SCAN can give a metal moments that are too large, or that the real one lacks, and can choose the wrong order."], "caution": "Some of these results are doubtful; see the notes after them.", "structure": {"cell": {"a": 8.324}, "sites": [["Yb", "8c", 0.25, 0.25, 0.25], ["Rh", "2a", 0, 0, 0], ["Rh", "12d", 0.25, 0, 0.5], ["As", "12e", 0.3204, 0, 0]], "relaxed_in": "r²SCAN", "before_relaxation": {"source": "a measured one from the Crystallography Open Database", "space_group": "Im-3m", "cell": {"a": 8.254}, "sites": [["Yb", "8c", 0.25, 0.25, 0.25], ["Rh", "2a", 0, 0, 0], ["Rh", "12d", 0.25, 0, 0.5], ["As", "12e", 0.3169, 0, 0]]}}, "values": {"formation_energy_eV_per_atom": -1.007, "energy_above_hull_meV_per_atom": 0, "cohesive_energy_eV_per_atom": 4.74, "band_gap_eV": 0.0, "states_at_fermi_level_per_eV_per_atom": 1.44, "unenhanced_sommerfeld_coefficient_mJ_per_K2_per_mol_of_atoms": 3.38, "density_g_per_cm3": 10.72, "volume_Å3_per_atom": 16.97, "magnetic_order": "ferromagnetic", "kind_of_order_is_decided_in_this_method": false, "net_moment_μB_per_formula_unit": 1.64, "formation_energy_with_spin_orbit_eV_per_atom": -1.021, "band_gap_with_spin_orbit_eV": 0.0, "states_at_fermi_level_with_spin_orbit_per_eV_per_atom": 1.62, "dimensions_of_bonding": 3, "is_polar": false, "nearest_neighbours_Å": {"Rh–As": 2.56, "Yb–Rh": 2.94}, "neighbours": {"Yb": "6 Rh at 2.94 Å and 6 As at 3.00 Å [YbAs₆ octahedron, angles 78 to 102°]", "Rh1": "6 As at 2.67 Å [RhAs₆ octahedron]", "Rh2": "4 As at 2.56 Å, 4 Rh at 2.94 Å and 4 Yb at 2.94 Å", "As": "5 Rh (4 at 2.56 and 1 at 2.67 Å) and 4 Yb at 3.00 Å"}, "lowest_mixture_of_other_formulas": [{"formula": "YbRhAs", "space_group": "P-62m", "share_of_atoms": 0.529, "formation_energy_eV_per_atom": -1.13, "structure_is_from": "our own calculations"}, {"formula": "YbRh6As4", "space_group": "P-6m2", "share_of_atoms": 0.431, "formation_energy_eV_per_atom": -0.73, "structure_is_from": "the Materials Project"}, {"formula": "YbAs", "space_group": "P6_3/mmc", "share_of_atoms": 0.039, "formation_energy_eV_per_atom": -1.408, "structure_is_by_analogy": true}], "energy_above_that_mixture_meV_per_atom": -39}, "measured": ["Measured at an unlisted temperature: a = 8.254 Å (Wurth et al., Zeitschrift für anorganische und allgemeine Chemie 627, 1213, 2001; COD 1526973). The relaxed volume is 2.6% larger. In the measured cell, the relaxed fractional coordinates put every atom within 0.03 Å of its measured place.", "Measured: volume 16.54 Å³/atom (diffraction)."], "notes_on_the_results": {"notes": ["The values with spin–orbit coupling rest on a further run, with no atom moved and the spins started along c. All the others leave it out. In our tests on six compounds, our DFT code and VASP differed by 0.01 eV per atom on average in the coupling's effect on the formation energy. The coupling's change in the states at the Fermi level is only rough, above all near a band's edge, since its tetrahedra aren't corrected for the bands' curvature.", "Through its 6 As, Yb shares faces with 2 Rh, edges with 6 Yb and 6 Rh, and corners with 6 Yb (Yb–As–Yb 157°) and 12 Rh. Through its 6 As, Rh1 shares faces with 8 Yb, and corners with 24 Rh (Rh–As–Rh 126°). Through its 4 As, Rh2 shares edges with 4 Yb and 6 Rh, and corners with 8 Yb and 4 Rh (Rh–As–Rh 126°).", "The YbAs in the mixture lies 5 meV per atom below a measured form, which is in space group Fm-3m (COD 9008770).", "The relaxed crystal is itself among the listed phases, one from the Materials Project, and the Materials Project or the COD lists a sample in its space group.", "The magnetic order is undecided, since the lowest states are too close to rank with confidence.", "Spin–orbit coupling's change in the states at the Fermi level is so large that it may come from a sharp peak in the density of states, and is then unreliable.", "The search for the ground state has two passes, and its times and messages cover both. That descent is used where it ends clearly lower. The competing phases had no such descent, so a magnetic one may have a lower state too, which would raise the crystal against it.", "The filling of the orbitals can lower the symmetry, and so split sites and k-points that would be equivalent. The space group, polarity and names of k-points here are those of the structure with any slight distortion averaged out."]}, "run_times": {"relaxation_and_ground_state": ["Our DFT code, r²SCAN single point, 4 runs (spin-polarised): from 55 s (17 atoms, 32 k-points) to 6.5 min (34 atoms, 96 k-points, light settings) on 4 vCPUs, summing to 11 min.", "Our DFT code, r²SCAN single point, 9 runs (spin-polarised): from 37 s (17 atoms, 8×8×8 k-mesh) to 8.4 min (17 atoms, 6×6×6 k-mesh, light settings) on 16 vCPUs, summing to 30 min.", "Our DFT code, r²SCAN relaxation, 2 runs (spin-polarised): 1.7 min (17 atoms, 5×5×5 k-mesh, 6 steps) and 21 min (34 atoms, 144 k-points, 2 steps) on 16 vCPUs.", "Our DFT code, r²SCAN relaxation, 3 runs (17 atoms, spin-polarised): from 9.8 min (5×5×5 k-mesh, 6 steps) to 16 min (7×7×7 k-mesh, 2 steps) on 4 vCPUs (Intel Xeon), summing to 36 min.", "Our DFT code, r²SCAN single point (17 atoms, 6×6×6 k-mesh, light settings): 14 s on 4 vCPUs (AMD EPYC).", "Our DFT code, r²SCAN search for the lowest filling of the orbitals, 4 runs (17 atoms, spin-polarised): from 2.9 min (32 k-points) to 15 min (192 k-points, light settings) on 4 vCPUs (Intel Xeon), summing to 28 min.", "Our DFT code, r²SCAN search for the lowest filling of the orbitals (34 atoms, 96 k-points, spin-polarised, light settings): 5.0 min on 16 vCPUs (Intel Xeon).", "Our DFT code, r²SCAN relaxation, 3 runs (17 atoms, spin-polarised): from 4.1 min (288 k-points, 2 steps) to 9.8 min (5×5×5 k-mesh, 4 steps) on 4 vCPUs (Intel Xeon), summing to 21 min.", "Our DFT code, r²SCAN relaxation, 3 runs (spin-polarised): from 3.7 min (17 atoms, 288 k-points, 4 steps) to 7.5 min (34 atoms, 144 k-points, 4 steps) on 16 vCPUs (Intel Xeon), summing to 17 min.", "Our DFT code, r²SCAN single point, 2 runs (light settings): 24 s (17 atoms, 192 k-points) and 5.0 min (34 atoms, 96 k-points, spin-polarised) on 4 vCPUs (Intel Xeon).", "Our DFT code, r²SCAN single point, with its SCF unconverged (17 atoms, 192 k-points, spin-polarised, light settings): 19 min on 4 vCPUs (Intel Xeon).", "Our DFT code, r²SCAN relaxation, with its SCF unconverged (17 atoms, 288 k-points, spin-polarised): 15 min on 16 vCPUs (Intel Xeon).", "Our DFT code, r²SCAN single point with band energies (17 atoms, 288 k-points, bands at 99 k-points, spin-polarised): 3.2 min on 4 vCPUs (Intel Xeon).", "Our DFT code, r²SCAN single point with density of states (17 atoms, 4×4×4 k-mesh, 8×8×8 k-mesh for the density of states, spin-polarised): 95 s on 4 vCPUs (Intel Xeon).", "Our DFT code, r²SCAN+SOC single point with density of states (17 atoms, 4×4×4 k-mesh, 8×8×8 k-mesh for the density of states): 11 min on 4 vCPUs (Intel Xeon).", "Together these used 33 vCPU-hours."]}}